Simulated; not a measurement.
{"formula": "BaNi2As4", "space_group": "Immm", "property": "relaxed structure and formation energy", "method": {"name": "r²SCAN", "program": "dft", "known_error": "On compounds other than oxides and halides in our tests, it missed measured formation enthalpies by 0.06 eV per atom and volumes by 1.6% on average. Its competing phases and elements may have used any of our builds. Put on one zero, their energies agreed within 0.13 meV per atom in nine of ten, but about one magnetic run in fifty ended in another state."}, "notes": ["A learned potential took the relaxation's first steps, and DFT finished it. No distortion of lower symmetry was looked for, except any that an order of spins or orbitals brings, so the crystal may be unstable against one.", "The hull is built from a list of measured and predicted phases of these elements, in the same method. Most of those were relaxed by a learned potential and then loosely by DFT, which in a few left the potential's cell as it was.", "In our tests the cohesive energies of 22 transition metals missed by 0.4 eV per atom on average, and a compound carries its elements' errors in proportion.", "The states at the Fermi level are averaged over about 0.1 eV.", "A label such as As1 counts that element's sites, in the structure's order.", "The formation energy is relative to bcc Ba, ferromagnetic fcc Ni and black As (not its usual form)."], "values": {"formation_energy_eV_per_atom": -0.546, "energy_above_hull_meV_per_atom": 53, "cohesive_energy_eV_per_atom": 3.81, "band_gap_eV": 0.0, "states_at_fermi_level_per_eV_per_atom": 0.27, "unenhanced_sommerfeld_coefficient_mJ_per_K2_per_mol_of_atoms": 0.63, "density_g_per_cm3": 6.25, "volume_Å3_per_atom": 21.05, "magnetic_order": "none", "dimensions_of_bonding": 3, "is_polar": false, "nearest_neighbours_Å": {"Ni–As": 2.27, "Ba–As": 3.5}, "neighbours": {"Ba": "16 As at 3.50 to 3.91 Å and 4 Ni at 3.65 Å", "Ni": "4 As (2 at 2.27 and 2 at 2.32 Å) and 1 Ni at 2.67 Å [NiAs₄, with angles of 86, 108 and 116°]", "As1": "2 Ni at 2.32 Å, 2 As at 2.52 Å and 4 Ba (2 at 3.53 and 2 at 3.91 Å)", "As2": "2 Ni at 2.27 Å (72° apart), 2 As at 2.52 Å and 4 Ba (2 at 3.50 and 2 at 3.86 Å)"}, "lowest_mixture_of_other_formulas": [{"formula": "NiAs2", "space_group": "Pnnm", "share_of_atoms": 0.498, "formation_energy_eV_per_atom": -0.28, "structure_is_from": "the Materials Project"}, {"formula": "Ba3As4", "space_group": "Fdd2", "share_of_atoms": 0.302, "formation_energy_eV_per_atom": -1.203, "structure_is_by_analogy": true}, {"formula": "BaNi9As5", "space_group": "P6_3/mmc", "share_of_atoms": 0.199, "formation_energy_eV_per_atom": -0.484, "structure_is_from": "the Materials Project"}], "energy_above_that_mixture_meV_per_atom": 53}, "structure": {"cell": {"a": 6.068, "b": 6.785, "c": 7.157}, "sites": [["Ba", "2a", 0, 0, 0], ["Ni", "4f", 0.2199, 0.5, 0], ["As", "4h", 0, 0.233, 0.5], ["As", "4j", 0.5, 0, 0.2439]], "relaxed_in": "r²SCAN", "before_relaxation": {"source": "a calculated one from the Alexandria database", "space_group": "Immm", "cell": {"a": 6.155, "b": 6.857, "c": 7.218}, "sites": [["Ba", "2a", 0, 0, 0], ["Ni", "4f", 0.2188, 0.5, 0], ["As", "4h", 0, 0.2304, 0.5], ["As", "4j", 0.5, 0, 0.2425]]}}, "notes_on_the_results": {"notes": ["Through its 16 As, Ba shares faces with 10 Ba and 8 Ni, edges with 4 Ba, and corners with 8 Ni. Through its 4 As, Ni shares faces with 4 Ba, edges with 2 Ni, and corners with 4 Ba.", "Another structure of this formula, one built by analogy with a form of BaNi₂P₄, in space group I4/mmm, lies 8 meV per atom above the crystal.", "The relaxed crystal is itself among the listed phases, one built by analogy with a form of BaNi₂P₄.", "No lower state came from starting with parallel spins.", "Its electrons could fill whole bands, but these overlap the next by at least 1.19 eV."]}, "run_times": {"relaxation_and_ground_state": ["The learned potential PET-OMat, first guess at the structure, which DFT may not use (7 atoms): 9 s on 4 vCPUs (AMD EPYC).", "r²SCAN single point, 5 runs (7 atoms): from 12 s (6×6×6 k-mesh, light settings) to 31 s (9×9×9 k-mesh) on 4 vCPUs (Intel Xeon), summing to 1.9 min.", "r²SCAN relaxation (7 atoms, 256 k-points, 6 steps): 11 s on 16 vCPUs (AMD EPYC).", "r²SCAN single point with band energies (7 atoms, 288 k-points, bands at 244 k-points): 13 s on 16 vCPUs (Intel Xeon).", "Together these used 15 vCPU-minutes."]}}